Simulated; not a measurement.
{"formula": "Cu2SiSe3", "space_group": "Cc", "property": "surface energy and band edges", "of": {"face": "(0 0 1)", "terminations": ["half a plane of Se, with 2 Se at 0.13 Å beneath it as cut", "half a plane of Se, with 2 Cu at 2.27 Å beneath it as cut"]}, "method": {"name": "r²SCAN on a slab, with HSE06 for the band edges that are marked so", "program": "dft", "known_error": "In our tests on ten faces, ionisation energies were on average 0.4 eV off in HSE06 and 0.8 in r²SCAN, and up to 1.1 and 1.7 too low (MgO), and seven faces' affinities 0.3 and 0.4 eV off on average, and up to 0.9 and 1.2; the surface energy is untested."}, "notes": ["The band edges given are the crystal's own.", "Broken Si–Se bonds may be left dangling, and a face that rebonds can have a far lower energy and other band edges.", "The surface stress is rough: in our test on one face of a metal, it went from 0.8 to 1.9 N/m with the mesh and the thickness.", "The cut leaves half of one plane on each side, and a face that ends in a whole plane can have very different values.", "The cut breaks 7.7 Cu–Se (2.38 to 2.46 Å) and 2.6 Si–Se (2.38 to 2.41 Å) bonds per nm², for the two new faces together.", "The slab's two sides differ, so its energy and stress are their means, and any pair of numbers is in the order of the terminations.", "The slab is bare and stoichiometric. A learned potential (PET-OMat) chose its cut and starting positions, from which r²SCAN relaxed it, with its middle held. A reconstruction may have been missed.", "The remaining notes are on the crystal's structure and ground state.", "r²SCAN puts Cu's and Ag's filled d levels too high, so such a compound's gap is typically 0.6 to 1.1 eV too narrow, and can close."], "caution": "Some of these results are doubtful; see the notes after them.", "structure": {"cell": {"a": 6.676, "b": 11.729, "c": 6.681, "beta": 108.48}, "sites": [["Cu", "4a", 0, 0.0869, 0], ["Cu", "4a", 0.0093, 0.2549, 0.5022], ["Si", "4a", 0.0264, 0.4152, 0.0232], ["Se", "4a", 0.383, 0.4153, 0.1219], ["Se", "4a", 0.3877, 0.0786, 0.1438], ["Se", "4a", 0.388, 0.2417, 0.6259]], "relaxed_in": "r²SCAN", "starting_structure": "a calculated one from the Materials Project", "slab": {"atoms": 72, "thickness_A": 19.0, "surface_cell": {"a": 6.75, "b": 11.6, "gamma": 90.7}}}, "values": {"mean_surface_energy_J_per_m2": 0.54, "ionisation_energy_eV": [5.62, 5.81], "electron_affinity_eV": [4.93, 5.13], "ionisation_energy_hse06_eV": [6.17, 6.25], "electron_affinity_hse06_eV": [4.77, 4.85], "work_function_eV": [5.66, 5.85], "mean_tensile_surface_stress_averaged_over_directions_N_per_m": 0.0, "outer_atoms_move_out_from_slab_middle_A": [{"Se": 0.07}, {"Se": -0.04}]}, "ground_state": {"method": "r²SCAN", "program": "dft", "energy_above_hull_meV_per_atom": 19, "magnetic_order": "none"}, "notes_on_the_results": {"notes": ["Relaxing forms new Cu–Si bonds of 2.53 Å.", "It moves Si atoms by up to 1.0 Å, so the values are of a face that has rearranged, and may no longer end as it was cut.", "The slab has no gap, because its faces have states of their own or charge passes between them. Moments or a larger reconstruction could open a gap and lower the energy.", "HSE06 was run on a mesh that is coarse for a slab with no gap, so its band edges are less sure.", "Another cut of this face, which the learned potential puts about as low or lower, wasn't calculated to the end or failed a check."]}, "run_times": {"this_property": ["The learned potential PET-OMat, first guess at the structure, which DFT may not use (12 atoms): 9 s on 4 vCPUs (Intel Xeon).", "The learned potential PET-OMat, screening and relaxations of candidate slabs, 3 runs (at most 128 atoms): from 48 s (1 face) to 4.2 min (15 faces) on 16 vCPUs, summing to 6.1 min.", "r²SCAN single point, 14 runs: from 45 s (48 atoms, 6 k-points, cell with vacuum) to 30 min (72 atoms, 25 k-points, cell with vacuum) on 16 vCPUs, summing to 91 min.", "r²SCAN single point, 4 runs: from 43 s (12 atoms, 150 k-points) to 1.7 min (12 atoms, 162 k-points) on 4 vCPUs (AMD EPYC), summing to 5.2 min.", "r²SCAN single point, 4 runs (cell with vacuum): from 14 min (72 atoms, 45 k-points) to 27 min (108 atoms, 25 k-points) on 32 vCPUs (AMD EPYC), summing to 81 min.", "r²SCAN relaxation in a fixed cell, 7 runs (cell with vacuum): from 1.8 min (24 atoms, 16 k-points, 5 steps) to 52 min (72 atoms, 24 k-points, 4 steps) on 16 vCPUs, summing to 2.3 h.", "r²SCAN relaxation in a fixed cell (108 atoms, 16 k-points, cell with vacuum, 5 steps): 2.1 h on 32 vCPUs (Intel Xeon).", "r²SCAN single point with band energies (108 atoms, 25 k-points, bands at 14 k-points, cell with vacuum): 56 min on 32 vCPUs (Intel Xeon).", "r²SCAN single point with band energies, 2 runs (12 atoms, bands at 1 k-point): 32 s (4×4×4 k-mesh) and 34 s (80 k-points) on 4 vCPUs (AMD EPYC).", "r²SCAN single point with band energies (36 atoms, 25 k-points, bands at 20 k-points, cell with vacuum): 2.7 min on 16 vCPUs (AMD EPYC).", "HSE06 single point with band energies (12 atoms, 4×4×4 k-mesh, bands at 1 k-point): 1.7 min on 16 vCPUs (AMD EPYC).", "HSE06 single point (72 atoms, 4 k-points, cell with vacuum): 88 min on 32 vCPUs (AMD EPYC).", "HSE06 single point, 2 runs (cell with vacuum): 6.4 min (24 atoms, 9 k-points) and 3.5 h (48 atoms, 6 k-points) on 16 vCPUs (Intel Xeon).", "Together these used 309 vCPU-hours.", "These runs were for 4 cuts of its faces together."]}}